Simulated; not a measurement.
{"formula": "LaAsSe", "space_group": "I4/mmm", "property": "optical response and colour of a metal", "method": {"name": "r²SCAN+rVV10", "program": "dft", "known_error": "In our tests on 21 metals, its reflectance near 633 nm missed the measured one by 4 percentage points in the median, but by 19 to 28 in copper, TiN and AuAl₂, and in an earlier test by 38 in VN."}, "notes": ["The spectrum is that of independent particles, without local fields or spin–orbit coupling. The free electrons' damping isn't calculated, but taken as 0.1 eV. The transitions between bands are smeared by 0.1 eV, and their lifetimes, which would smooth peaks and dips, are left out.", "r²SCAN+rVV10 misplaces the f levels of La, so the transitions from or to them are unreliable.", "The lowest plasmon is taken as the first energy at which ε₁ rises through zero with an ε₂ under 2, or under 5 if that zero is sharp. The strongest peak of energy loss can lie far higher."], "caution": "The crystal's structure or ground state is in some doubt; see the notes after the results.", "values": {"unscreened_plasma_energy_of_free_electrons_eV": 4.9, "least_unscreened_plasma_energy_over_polarisations_eV": 0.67, "polarisation_of_plasmon_and_onset": "across c", "lowest_plasmon_eV": 2.29, "interband_onset_eV": null, "width_of_clear_window_above_plasmon_eV": 0.0, "reflectance_percent": {"450 nm": 27, "550 nm": 27, "633 nm": 49, "650 nm": 51}, "permittivity_at_633_nm": {"ε1": 0.55, "ε2": 3.6}, "dip_in_reflectance": {"wavelength_nm": 510, "reflectance_percent": 17}, "interband_ε2": {"0.5 eV": 2.6, "0.75 eV": 12, "1 eV": 7.3, "1.25 eV": 5.1, "1.5 eV": 4.1, "2 eV": 3.2, "3 eV": 3.6, "5 eV": 9.1}, "colour_CIELAB": {"L*": 62, "a*": 23, "b*": 9, "C*": 25}, "sunlight_absorbed_by_an_opaque_piece_percent": 50, "daylight_through_a_10_nm_film_percent": 66, "width_of_hyperbolic_range_eV": 1.72, "absorption_of_a_small_sphere_in_water_um2_per_um3": {"400 to 700 nm": 23, "700 to 1350 nm": 5.8}, "mean_interband_ε2_from_800_to_2500_nm": 6.5}, "structure": {"cell": {"a": 4.065, "c": 18.254}, "sites": [["La", "4e", 0, 0, 0.1401], ["As", "4c", 0, 0.5, 0], ["Se", "4e", 0, 0, 0.313]], "relaxed_in": "r²SCAN+rVV10", "starting_structure": "a calculated one from the Alexandria database"}, "ground_state": {"method": "r²SCAN+rVV10", "program": "dft", "energy_above_hull_meV_per_atom": 64, "magnetic_order": "none"}, "notes_on_the_results": {"notes": ["A reflectance is a flat surface's at normal incidence, and the colour is that of its mirror reflection in daylight. They and ε are means over polarisations. The film is free-standing, and the sunlight is AM1.5G. The sphere is far smaller than the wavelength, and a value for a range is a mean over photon energy. The dip is the lowest clear local minimum from 390 to 750 nm, and its place is only rough.", "The crystal is so anisotropic that the film is calculated from the whole tensor of ε, and not from its mean. The film's value is the daylight that passes through flat grains which are much wider than the wavelength, averaged over all their orientations, for unpolarised light that falls face on. A single crystal 10 nm thick would pass 62 to 75%, depending on its orientation. A film whose grains are far smaller than its thickness would pass 67%, by Bruggeman's effective medium. We haven't tested either model of the grains against a measured film, and grains of a size between them can give a value outside both.", "The free electrons' plasma energy is 4.90 eV (6.0 across c and 0.7 along c). The plasmon is given for light polarised across c, where the crystal conducts best. With the transitions between bands, the lowest plasmon lies at 2.29 eV, where that polarisation's ε₁ rises through zero and ε₂, with the free electrons' part, is 2.4. With such a loss a zero counts only if its width is under a fifth of its energy, and this one's width is 0.41 eV. By axis, the lowest plasmons are: 2.29 eV across c and none under 8 eV (a zero at 0.17 eV is too damped) along c.", "Up to 8 eV, the mean ε₂ of the transitions between bands has local peaks of 12 at 0.8 eV and 12 at 4.5 eV. For light polarised across c, the ε₂ of the transitions between bands is already over 1 at 0.3 eV, the lowest energy that is looked at, so no onset is given. It is over 1 at the plasmon, so no clear window, in which it would stay under 1, opens there.", "At 633 nm, by axis, ε is −3.9 + 3.4i across c and 9.5 + 4.0i along c. Depending on the polarisation, it reflects 59% across c and 28% along c, a contrast of 31 points.", "Between 0.5 and 5 eV, a small sphere of it in water absorbs with its most prominent peak at 2.05 eV, where its cross-section for each volume is 47 μm² per μm³ and ε is −2.9 + 3.1i for the polarisation that absorbs most. The sphere's plasmon needs ε₁ near −3.5 and a small ε₂.", "From 0.3 eV, the lowest energy that is looked at, to 2.02 eV the crystal is hyperbolic: ε₁ is negative for one polarisation and positive for another, and in both larger in size than ε₂. The loss matters least at 0.53 eV, where ε is −119 + 26i across c and 9.6 + 2.0i along c. Its upper end is set by the negative ε₁, and just beyond it ε is −3.1 + 3.1i across c.", "The remaining notes are on the crystal's structure and ground state.", "The crystal lies 64 meV per atom above another structure of this formula, one built by analogy with a form of CeAsSe, in space group Pnma.", "The ground state's bands, in r²SCAN+rVV10, touch or overlap only slightly, and that functional can close a real gap."]}, "run_times": {"this_property": ["r²SCAN+rVV10 single point with independent-particle optics (6 atoms, 512 k-points, 110 bands, k·p interpolation between the k-points): 94 s on 4 vCPUs (Intel Xeon)."]}}